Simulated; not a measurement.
{"material": "amorphous Ca₀.₉La₀.₁O₁.₀₅ on GaN", "family": "amorphous insulators on GaN and silicon carbide", "design": {"channel": "GaN", "host": "Ca", "guest": "La", "share": 0.1, "nitrogen": 0}, "what": "one cell of amorphous Ca₀.₉La₀.₁O₁.₀₅", "formula": "Ca50La6O59", "method": "Quenched from the melt with the learned potential PET-MAD, which also gave the vibrations, and relaxed with its cell in r²SCAN (our DFT code). The gap with vibrations is from one snapshot, so its difference from the gap at rest is noisy. A gap is at Γ. It passes over one filled level for every 20 anions, and up to as many empty ones that are spread over fewer than ten atoms. The optical permittivity is from r²SCAN in VASP.", "check_against_measurements": {"summary": "Barriers for holes were compared with 18 photoemission values from three groups, mostly of simple oxides on GaN. A change of insulator within one group's values was 0.63 eV off, against 1.03 eV for predicting no change, but among the metal oxides alone it was hardly better than predicting no change. Barriers for electrons failed the same check (1.6 eV off, no better than no change), and oxynitrides, the interface's own dipole and the other properties are unchecked.", "properties": {"barrier for holes": {"bar": "missed, with an error in a change of 0.63 eV, where 0.5 was allowed and predicting no change gives 1.03", "least_change_taken_as_resolved": "0.65 eV"}}, "failed": {"barrier for electrons": "an error in a change of 1.63 eV, against a bar of 0.50 and 1.60 for predicting no change"}}, "known_limit": "Against 12 measured cases on GaN and SiC, ten of this method's conduction edges were within about 0.8 eV, as often high as low. MgO's was about 3 eV too low, and that of an oxide of Al and Ti 1.5 eV too high. So a change in the barrier for electrons between insulators was no better than predicting none.", "caveats": ["By our own rule, a cell is partly crystallised if its cations' strongest Bragg peak is over half a perfect crystal's. Glassy ones have 0.15 to 0.4 of it, and some lie between.", "The hybrid's gaps of these glasses can miss those of real films by about 2 eV either way. Silica's is 9.9 eV against a measured 8.9 (Afanas'ev and Stesmans, 2000), and MgO's barriers on GaN are 2.3 eV for holes and 0.1 for electrons, against a measured 1.2 and 2.8 (Supardan and colleagues, 2019)."], "quench_ps": 13.8, "partly_crystallised": false, "gap_ev": {"r2scan": 3.154, "hse06": 4.083, "dielectric_dependent_pbe0": 5.173, "dielectric_dependent_pbe0_with_vibrations": 4.889}, "cations": {"Ca": {"anions_around": 5.1, "median_bond_angstrom": 2.33}, "La": {"anions_around": 5.667, "median_bond_angstrom": 2.431}}, "largest_force_left_ev_angstrom": 0.037, "structure_from_learned_potential": {"lattice_angstrom": [[12.427, 0.0, 0.0], [0.0, 12.427, 0.0], [0.0, 0.0, 12.427]], "sites_fractional": [["O", 0.3517, 0.126, 0.8535], ["O", 0.8318, 0.4707, 0.7992], ["Ca", 0.9412, 0.5383, 0.1215], ["O", 0.1998, 0.6315, 0.924], ["Ca", 0.9839, 0.9536, 0.337], ["Ca", 0.9579, 0.1074, 0.8755], ["Ca", 0.7082, 0.0608, 0.0436], ["Ca", 0.3516, 0.7382, 0.9549], ["O", 0.6224, 0.5733, 0.8474], ["Ca", 0.0177, 0.2171, 0.3948], ["O", 0.0587, 0.8342, 0.4519], ["Ca", 0.4538, 0.9715, 0.0482], ["Ca", 0.6166, 0.3199, 0.0822], ["O", 0.1251, 0.0644, 0.4338], ["Ca", 0.5696, 0.6461, 0.4592], ["Ca", 0.6932, 0.5508, 0.199], ["Ca", 0.4134, 0.423, 0.5952], ["O", 0.1641, 0.1487, 0.7163], ["O", 0.8599, 0.9782, 0.989], ["Ca", 0.0961, 0.7241, 0.3118], ["O", 0.5828, 0.7144, 0.293], ["Ca", 0.8971, 0.7927, 0.1256], ["La", 0.0572, 0.7303, 0.8768], ["Ca", 0.5021, 0.47, 0.9278], ["La", 0.2936, 0.1493, 0.3635], ["O", 0.4933, 0.1829, 0.0396], ["Ca", 0.8097, 0.1712, 0.628], ["Ca", 0.2263, 0.9068, 0.4585], ["O", 0.2867, 0.9105, 0.9805], ["O", 0.9416, 0.5109, 0.5815], ["O", 0.1221, 0.6936, 0.6965], ["O", 0.8775, 0.7336, 0.7787], ["O", 0.9592, 0.3743, 0.3192], ["Ca", 0.233, 0.9065, 0.1554], ["O", 0.9174, 0.217, 0.0238], ["O", 0.3038, 0.5207, 0.2426], ["O", 0.2546, 0.337, 0.9663], ["O", 0.5032, 0.0475, 0.6782], ["O", 0.2655, 0.8021, 0.3047], ["Ca", 0.7468, 0.8995, 0.5624], ["Ca", 0.8138, 0.3369, 0.9181], ["Ca", 0.6549, 0.4217, 0.4746], ["Ca", 0.7939, 0.7246, 0.3528], ["Ca", 0.9247, 0.5255, 0.4055], ["O", 0.1482, 0.406, 0.7099], ["O", 0.839, 0.7496, 0.5261], ["La", 0.863, 0.2838, 0.1921], ["O", 0.0255, 0.9288, 0.8136], ["Ca", 0.5335, 0.166, 0.5205], ["O", 0.1218, 0.1137, 0.9844], ["Ca", 0.1191, 0.5486, 0.5877], ["Ca", 0.9891, 0.0477, 0.1019], ["Ca", 0.3082, 0.1753, 0.0291], ["O", 0.7408, 0.5434, 0.376], ["O", 0.3066, 0.5724, 0.6046], ["O", 0.9515, 0.666, 0.0014], ["O", 0.6963, 0.192, 0.1848], ["O", 0.9772, 0.2239, 0.5678], ["Ca", 0.3272, 0.0783, 0.6415], ["Ca", 0.842, 0.9015, 0.822], ["O", 0.4772, 0.4944, 0.4353], ["Ca", 0.6616, 0.4203, 0.7422], ["O", 0.1286, 0.5765, 0.4102], ["Ca", 0.0511, 0.0589, 0.6123], ["O", 0.409, 0.7643, 0.7854], ["O", 0.3492, 0.2485, 0.588], ["O", 0.186, 0.2964, 0.3931], ["O", 0.4157, 0.4184, 0.7763], ["Ca", 0.4395, 0.8415, 0.3059], ["O", 0.4664, 0.2336, 0.3552], ["O", 0.0537, 0.8939, 0.1807], ["O", 0.5438, 0.4577, 0.1637], ["Ca", 0.7843, 0.6172, 0.9188], ["Ca", 0.266, 0.5326, 0.7856], ["O", 0.8167, 0.8826, 0.2727], ["O", 0.5925, 0.0029, 0.9166], ["Ca", 0.241, 0.5005, 0.0538], ["O", 0.0801, 0.4279, 0.1162], ["O", 0.789, 0.4272, 0.0888], ["O", 0.9204, 0.114, 0.2707], ["Ca", 0.5174, 0.1358, 0.2149], ["Ca", 0.9563, 0.3749, 0.6977], ["Ca", 0.5093, 0.9182, 0.5392], ["Ca", 0.3139, 0.6135, 0.4167], ["Ca", 0.1407, 0.437, 0.292], ["Ca", 0.5445, 0.6588, 0.7188], ["Ca", 0.1678, 0.2801, 0.5793], ["O", 0.874, 0.9889, 0.6492], ["O", 0.6353, 0.5433, 0.6066], ["O", 0.4456, 0.8033, 0.1183], ["Ca", 0.6321, 0.809, 0.1494], ["Ca", 0.8116, 0.6094, 0.6538], ["O", 0.3389, 0.0621, 0.1876], ["O", 0.6001, 0.9834, 0.1737], ["Ca", 0.4449, 0.6187, 0.1692], ["O", 0.3968, 0.5775, 0.0089], ["O", 0.6487, 0.0193, 0.4628], ["La", 0.1999, 0.9979, 0.8436], ["La", 0.5296, 0.1669, 0.8431], ["O", 0.3782, 0.0182, 0.4651], ["Ca", 0.432, 0.4016, 0.2941], ["Ca", 0.7329, 0.036, 0.3002], ["O", 0.9354, 0.6544, 0.2601], ["O", 0.7436, 0.6876, 0.0909], ["La", 0.9958, 0.806, 0.6189], ["Ca", 0.2962, 0.754, 0.6494], ["O", 0.6189, 0.8194, 0.6578], ["O", 0.8689, 0.2278, 0.7847], ["Ca", 0.0842, 0.2979, 0.9989], ["Ca", 0.5267, 0.9023, 0.7844], ["Ca", 0.2769, 0.2867, 0.7929], ["O", 0.4204, 0.7649, 0.4847], ["O", 0.6555, 0.2834, 0.5967], ["O", 0.633, 0.3169, 0.9005], ["O", 0.216, 0.9238, 0.6427]]}, "structure_after_r2scan": {"lattice_angstrom": [[12.422, -0.46, 0.048], [-0.46, 12.396, -0.433], [0.048, -0.433, 12.284]], "sites_fractional": [["O", 0.3595, 0.1356, 0.8382], ["O", 0.8212, 0.475, 0.7984], ["Ca", 0.9637, 0.5444, 0.0995], ["O", 0.1767, 0.6296, 0.9485], ["Ca", 0.9882, 0.9667, 0.3235], ["Ca", 0.9553, 0.1218, 0.8093], ["Ca", 0.707, 0.0549, 0.0483], ["Ca", 0.3415, 0.7423, 0.971], ["O", 0.6117, 0.5648, 0.8525], ["Ca", 0.0287, 0.2314, 0.3948], ["O", 0.047, 0.8596, 0.4555], ["Ca", 0.4701, 0.9648, 0.0505], ["Ca", 0.6274, 0.3115, 0.0727], ["O", 0.1402, 0.0896, 0.4549], ["Ca", 0.6049, 0.6455, 0.4785], ["Ca", 0.7028, 0.5202, 0.1988], ["Ca", 0.3924, 0.4175, 0.5726], ["O", 0.1284, 0.1425, 0.7464], ["O", 0.8224, 0.9325, 0.0176], ["Ca", 0.096, 0.7425, 0.3011], ["O", 0.5765, 0.7776, 0.3575], ["Ca", 0.8794, 0.7988, 0.1193], ["La", 0.0491, 0.7296, 0.8753], ["Ca", 0.4841, 0.4555, 0.9303], ["La", 0.3082, 0.1737, 0.3915], ["O", 0.5168, 0.1598, 0.0396], ["Ca", 0.8018, 0.1638, 0.6008], ["Ca", 0.2329, 0.9136, 0.4578], ["O", 0.3001, 0.9223, 0.9868], ["O", 0.9457, 0.5348, 0.5813], ["O", 0.1304, 0.6697, 0.706], ["O", 0.8988, 0.7417, 0.7519], ["O", 0.9671, 0.3778, 0.3245], ["Ca", 0.2142, 0.9658, 0.1465], ["O", 0.9268, 0.1989, 0.9916], ["O", 0.3077, 0.533, 0.2379], ["O", 0.281, 0.3392, 0.9701], ["O", 0.51, 0.0233, 0.673], ["O", 0.2424, 0.8582, 0.2818], ["Ca", 0.7624, 0.8883, 0.5611], ["Ca", 0.8157, 0.3338, 0.9058], ["Ca", 0.628, 0.4015, 0.4613], ["Ca", 0.7936, 0.7211, 0.3363], ["Ca", 0.9087, 0.5275, 0.4018], ["O", 0.1452, 0.4008, 0.7116], ["O", 0.8227, 0.7218, 0.5143], ["La", 0.8917, 0.2826, 0.1745], ["O", 0.0193, 0.943, 0.8789], ["Ca", 0.5503, 0.146, 0.5216], ["O", 0.1581, 0.1102, 0.025], ["Ca", 0.1347, 0.5165, 0.5715], ["Ca", 0.9841, 0.0282, 0.0544], ["Ca", 0.335, 0.1841, 0.0354], ["O", 0.7275, 0.533, 0.3742], ["O", 0.3111, 0.5737, 0.5999], ["O", 0.9236, 0.6695, 0.9905], ["O", 0.714, 0.2078, 0.1849], ["O", 0.9678, 0.2379, 0.5598], ["Ca", 0.3412, 0.0666, 0.6456], ["Ca", 0.8469, 0.892, 0.834], ["O", 0.4723, 0.5111, 0.4262], ["Ca", 0.6515, 0.4042, 0.7359], ["O", 0.1261, 0.608, 0.417], ["Ca", 0.0548, 0.0085, 0.6011], ["O", 0.3968, 0.7454, 0.7932], ["O", 0.335, 0.2354, 0.5957], ["O", 0.2032, 0.3364, 0.4164], ["O", 0.4093, 0.4409, 0.7602], ["Ca", 0.4168, 0.8686, 0.2979], ["O", 0.4924, 0.2656, 0.3795], ["O", 0.0392, 0.8992, 0.1628], ["O", 0.5378, 0.4463, 0.1455], ["Ca", 0.7582, 0.5893, 0.9477], ["Ca", 0.253, 0.5496, 0.7871], ["O", 0.8172, 0.8881, 0.2854], ["O", 0.5974, 0.982, 0.9086], ["Ca", 0.2415, 0.5015, 0.0572], ["O", 0.0779, 0.4115, 0.1139], ["O", 0.8045, 0.4289, 0.0756], ["O", 0.9303, 0.1245, 0.2654], ["Ca", 0.5303, 0.1523, 0.2295], ["Ca", 0.944, 0.3869, 0.6869], ["Ca", 0.5207, 0.8936, 0.5107], ["Ca", 0.327, 0.6214, 0.421], ["Ca", 0.1403, 0.4529, 0.2966], ["Ca", 0.5062, 0.6109, 0.727], ["Ca", 0.1464, 0.2487, 0.6001], ["O", 0.877, 0.9941, 0.6749], ["O", 0.6228, 0.5236, 0.6088], ["O", 0.4591, 0.8005, 0.1269], ["Ca", 0.6366, 0.8251, 0.1926], ["Ca", 0.7904, 0.6043, 0.6693], ["O", 0.348, 0.1064, 0.2055], ["O", 0.6017, 0.9972, 0.1924], ["Ca", 0.4656, 0.6205, 0.1567], ["O", 0.393, 0.582, 0.0016], ["O", 0.6894, 0.0357, 0.482], ["La", 0.1993, 0.0038, 0.8569], ["La", 0.5445, 0.1402, 0.8392], ["O", 0.3998, 0.0272, 0.4536], ["Ca", 0.4232, 0.4092, 0.2848], ["Ca", 0.7508, 0.0502, 0.3077], ["O", 0.938, 0.6456, 0.2542], ["O", 0.7162, 0.6779, 0.1339], ["La", 0.9994, 0.7291, 0.5825], ["Ca", 0.2885, 0.7576, 0.6512], ["O", 0.6102, 0.7909, 0.6256], ["O", 0.8504, 0.2394, 0.761], ["Ca", 0.1059, 0.2745, 0.9915], ["Ca", 0.5323, 0.872, 0.7688], ["Ca", 0.2908, 0.294, 0.7876], ["O", 0.361, 0.7944, 0.4836], ["O", 0.6607, 0.2791, 0.5889], ["O", 0.6274, 0.3132, 0.8932], ["O", 0.2088, 0.9272, 0.6553]]}, "run_times": ["r²SCAN and HSE06 on the channel's crystal in our DFT code (4 atoms): 11 s on 16 vCPUs (Intel Xeon).", "melt, quench and vibrations of the glass with PET-MAD, 6 runs (115 atoms): 1,669 to 2,412 s each on 4 vCPUs (AMD EPYC).", "r²SCAN relaxation of the glass in our DFT code, 6 runs (115 atoms): 158 to 982 s each on 16 vCPUs (Intel Xeon).", "levels of the glass in our DFT code, once with HSE06 and twice with dielectric-dependent PBE0, 6 runs (115 atoms): 371 to 755 s each on 16 vCPUs (AMD EPYC, Intel Xeon).", "melt and quench of the insulator on the channel with PET-MAD, 10 runs (292 atoms): 923 to 1,870 s each on 16 vCPUs (AMD EPYC, Intel Xeon).", "r²SCAN relaxation of the stack in our DFT code, 10 runs (382 atoms): 639 to 1,690 s each on 16 vCPUs (Intel Xeon)."]}